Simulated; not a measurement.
{"formula": "HoFeO3", "space_group": "Pnma", "property": "the electronic and static permittivities, Born charges and optical vibrations at Γ", "method": {"name": "the dielectric response, starting from the crystal as relaxed in revPBE+D3", "program": "our DFT code", "run_in": "revPBE+D3", "as_run": ["Our DFT code calculated the response to a field and the vibrations at Γ by perturbation theory in revPBE+D3, for the relaxed crystal, in its magnetic order."], "by_quantity": ["birefringence: revPBE+D3, of the electrons alone, at long wavelengths; in size", "refractive index: revPBE+D3, of the electrons alone, at long wavelengths"], "in_general": "Perturbation theory gives the electronic permittivity and, except in most magnets, the Born charges. Where it can't take the ground state's functional, another stands in. Harmonic vibrations give the ions' part. Against measurements, r²SCAN's electronic permittivity was typically 5% off (HSE06's 2%), at worst 31% high or 66% low, and the top frequency 3%. Across 120 crystals, r²SCAN's static permittivity was typically 4% off below 20, and 21% above. Our DFT code gives the electrons' response and force constants. A repeat uses VASP. Our own scripts take slopes where runs give only forces or Berry phases, impose symmetry and sum rules, find the modes, and apply Gonze and Lee's formulas.", "caveats": ["In our tests r²SCAN's ε∞ was 7% above measurement in GaAs, but 29% in Cu₂O, whose band edge has d states.", "Our PAW files hold the 4f electrons of Ho in the core, as those of a trivalent ion, so its 4f moments and levels are left out unless a method treats that shell by name."]}, "notes": ["Our DFT code calculated the response to a field and the vibrations at Γ by perturbation theory in revPBE+D3, for the relaxed crystal, in its magnetic order."], "caution": "Some of these results are doubtful; see the notes after them.", "values": {"electronic_permittivity": 11.27, "static_permittivity": 46.2, "refractive_index": 3.357, "birefringence": 0.215, "lowest_optical_vibration_at_Γ_in_cm⁻¹": 68, "highest_vibration_at_Γ_without_the_longitudinal_shift_in_cm⁻¹": 565, "highest_vibration_at_Γ_with_the_longitudinal_shift_in_cm⁻¹": 565}, "structure": {"cell": {"a": 5.625, "b": 7.584, "c": 5.236}, "sites": [["Ho", "4c", 0.0742, 0.25, 0.4783], ["Fe", "4a", 0, 0, 0], ["O", "4c", 0.4589, 0.25, 0.6167], ["O", "8d", 0.1929, 0.5591, 0.6903]], "relaxed_in": "revPBE+D3", "starting_structure": "a measured one from the Crystallography Open Database"}, "notes_on_the_results": {"notes": ["Electronic permittivity ε∞, with the ions held: 11.95 along a, 11.35 along b and 10.51 along c, with a mean of 11.27. Well below the gap and above the vibrations, the mean gives a refractive index of 3.357, and the birefringence is 0.215. In revPBE+D3, whose gaps are usually too narrow, the least direct gap is only 0.62 eV, so the index and the figures that follow from it may be too large. In our tests r²SCAN's ε∞ was 7% above measurement in GaAs, but 29% in Cu₂O, whose band edge has d states.", "Born charges in e, as means over directions: Ho +3.88 (principal values +3.62, +3.72 and +4.30), Fe +4.98, O1 −2.96 (principal values −3.84, −2.94 and −2.10), O2 −2.95 (principal values −3.97, −2.54 and −2.33).", "Static permittivity, with the ions free and the cell held: 47.5 along a, 49.3 along b and 41.8 along c, with a mean of 46.2. Of the 34.9 that the ions add to the mean, 6.16 comes from the vibration at 205 cm⁻¹ (kinetic energy 58% Fe and 38% O), 5.63 from that at 146 cm⁻¹ (55% O and 39% Fe) and 5.61 from that at 215 cm⁻¹ (65% O, 24% Fe and 11% Ho). The lowest vibration that adds 0.1 or more is at 95 cm⁻¹ (75% Ho and 22% Fe), and adds 0.23. The polar vibrations' mean frequency, weighted by what each adds and taken over inverse squares, is 199 cm⁻¹.", "Optical vibrations at Γ, without the longitudinal shift, run from 68 to 565 cm⁻¹, and number 57. The lowest one's kinetic energy is 77% Ho and 13% O, and the highest one's 100% O. With the field that a long polar wave brings, the polar vibrations reach 564 cm⁻¹ at most, so the highest frequency is still the 565 of one that isn't polar."], "on_the_method": {"caveats": ["In revPBE+D3, whose gaps are usually too narrow, the least direct gap is only 0.62 eV, so the index and the figures that follow from it may be too large."]}}, "run_times": {"this_calculation": ["Our DFT code, revPBE+D3 DFPT Γ-point phonons, permittivity and Born charges with their ground state (20 atoms, 180 k-points, 960-point k-mesh for the field's response in a reduced basis, spin-polarised): 79 min on 16 vCPUs (Intel Xeon)."]}}